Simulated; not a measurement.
{"series": "added F, on bare Mo(211)", "what_changes": "the coverage", "about": "These values are gathered from the members' own records, and the series may have further members that aren't given here. A pair of members is compared in the methods that have both. The methods disagree on it if two put it in opposite orders, each by more than any stated margin, and it's otherwise too close to tell if one is within that margin. Signs are counted likewise. A percentage is null where the mean size is within the margin. Agreement between methods doesn't show that they're right.", "quantities": [{"quantity": "the mean energy of 1/2 F₂(g) → F(surface), in eV", "methods_and_checks": ["r²SCAN+rVV10, on the lowest structures that a search on learned potentials and DFT's relaxations found. A mean or a change counts from the starting surface. RPBE and rev-vdW-DF2 are single points on the r²SCAN+rVV10 structures and lattice, and of those only rev-vdW-DF2 has dispersion. The cell keeps the untreated lattice, so a modified layer can be strained. Energies have no zero-point, thermal or spin–orbit terms, and none is a barrier. Against measurements, r²SCAN+rVV10 overbound atoms on metals by a mean 12% of their bonds (28% for halogens), where RPBE erred by 5%, and its shifts of levels were off by 38%. Both missed our marks."], "members": [{"member": "1.0 per nm², or 1/8 for each (1×1) cell of the unreconstructed face", "note": "The added atoms lie on the surface, and break none of its back bonds. Its own record lists a doubt.", "r²SCAN+rVV10": -4.91, "RPBE": -4.36, "rev-vdW-DF2": -4.63}, {"member": "2.1 per nm², or 1/4 for each (1×1) cell of the unreconstructed face", "note": "The added atoms lie on the surface, and break none of its back bonds. Its own record lists a doubt.", "r²SCAN+rVV10": -5.0, "RPBE": -4.45, "rev-vdW-DF2": -4.71}, {"member": "4.1 per nm², or 1/2 for each (1×1) cell of the unreconstructed face", "note": "The added atoms lie on the surface, and break none of its back bonds. Its own record lists a doubt.", "r²SCAN+rVV10": -4.99, "RPBE": -4.42, "rev-vdW-DF2": -4.69}, {"member": "6.2 per nm², or 3/4 for each (1×1) cell of the unreconstructed face", "note": "The added atoms lie on the surface, and break none of its back bonds. Its own record lists a doubt.", "r²SCAN+rVV10": -4.91, "RPBE": -4.32, "rev-vdW-DF2": -4.6}, {"member": "8.3 per nm², or 1 for each (1×1) cell of the unreconstructed face", "note": "The added atoms lie on the surface, and break none of its back bonds. Its own record lists a doubt.", "r²SCAN+rVV10": -4.86, "RPBE": -4.26, "rev-vdW-DF2": -4.55}, {"member": "12.4 per nm², or 3/2 for each (1×1) cell of the unreconstructed face", "note": "The added atoms lie on the surface, and break none of its back bonds. Its own record lists a doubt.", "r²SCAN+rVV10": -4.45, "RPBE": -3.77, "rev-vdW-DF2": -4.14}, {"member": "16.5 per nm², or 2 for each (1×1) cell of the unreconstructed face", "note": "The added atoms lie on the surface, and break none of its back bonds. Its own record lists a doubt.", "r²SCAN+rVV10": -4.15, "RPBE": -3.44, "rev-vdW-DF2": -3.85}, {"member": "24.8 per nm², or 3 for each (1×1) cell of the unreconstructed face", "note": "Back bonds broken in the cell: 9. Added atoms that lie beneath a neighbour: 3. Atoms other than H, N, O, S and halogens that lie over 1.2 Å from the starting places that they best match: 2 Mo (up to 3.6 Å; 2 lifted by over 1.5 Å, and at most 3.5). Its own record lists a doubt.", "r²SCAN+rVV10": -3.8, "RPBE": -3.23, "rev-vdW-DF2": -3.54}], "agreement": {"margin": 0.03, "all methods": {"on_each_member's_sign": {"agree": 8, "disagree": 0}, "on_each_pair's_order": {"agree": 26, "disagree": 0, "too_close_to_tell": 2}}, "RPBE against r²SCAN+rVV10": {"on_each_member's_sign": {"agree": 8, "disagree": 0}, "on_each_pair's_order": {"agree": 26, "disagree": 0, "too_close_to_tell": 2}, "mean_difference": 0.603, "mean_absolute_difference_as_percent_of_the_mean_size": 13.0, "mean_absolute_difference_in_changes_between_members_as_percent_of_their_mean_size": 13.4}, "rev-vdW-DF2 against r²SCAN+rVV10": {"on_each_member's_sign": {"agree": 8, "disagree": 0}, "on_each_pair's_order": {"agree": 26, "disagree": 0, "too_close_to_tell": 2}, "mean_difference": 0.295, "mean_absolute_difference_as_percent_of_the_mean_size": 6.4, "mean_absolute_difference_in_changes_between_members_as_percent_of_their_mean_size": 4.0}}}, {"quantity": "the change of the work function, in eV", "methods_and_checks": [{"for": ["1.0 per nm², or 1/8 for each (1×1) cell of the unreconstructed face", "2.1 per nm², or 1/4 for each (1×1) cell of the unreconstructed face", "4.1 per nm², or 1/2 for each (1×1) cell of the unreconstructed face", "6.2 per nm², or 3/4 for each (1×1) cell of the unreconstructed face", "8.3 per nm², or 1 for each (1×1) cell of the unreconstructed face", "12.4 per nm², or 3/2 for each (1×1) cell of the unreconstructed face", "16.5 per nm², or 2 for each (1×1) cell of the unreconstructed face"], "about": "r²SCAN+rVV10, on the lowest structures that a search on learned potentials and DFT's relaxations found. A mean or a change counts from the starting surface. RPBE and rev-vdW-DF2 are single points on the r²SCAN+rVV10 structures and lattice, and of those only rev-vdW-DF2 has dispersion. The cell keeps the untreated lattice, so a modified layer can be strained. Energies have no zero-point, thermal or spin–orbit terms, and none is a barrier. Against measurements, r²SCAN+rVV10 overbound atoms on metals by a mean 12% of their bonds (28% for halogens), where RPBE erred by 5%, and its shifts of levels were off by 38%. Both missed our marks."}, {"for": ["24.8 per nm², or 3 for each (1×1) cell of the unreconstructed face"], "about": "r²SCAN+rVV10, on the lowest structures that a search on learned potentials and DFT's relaxations found. A mean or a change counts from the starting surface. RPBE and rev-vdW-DF2 are single points on the r²SCAN+rVV10 structures and lattice, and of those only rev-vdW-DF2 has dispersion. The cell keeps the untreated lattice, so a modified layer can be strained. Energies have no zero-point, thermal or spin–orbit terms, and none is a barrier. Against measurements, r²SCAN+rVV10 overbound atoms on metals by a mean 12% of their bonds (28% for halogens), where RPBE erred by 5%, and its shifts of levels were off by 38%. Both missed our marks. A rebuilt layer's shift of levels depends on the structure that its search ended in, which all the methods share. In 76 such layers a second search moved it by a mean 22% (0.24 eV) in r²SCAN+rVV10, and by up to 2 eV, with a change of sign. It moved 78 plain overlayers' shifts by a mean 4%, and seven of those by 0.05 to 0.5 eV."}], "members": [{"member": "1.0 per nm², or 1/8 for each (1×1) cell of the unreconstructed face", "note": "Its own record lists a doubt.", "r²SCAN+rVV10": 0.16, "RPBE": 0.16, "rev-vdW-DF2": 0.16}, {"member": "2.1 per nm², or 1/4 for each (1×1) cell of the unreconstructed face", "note": "Its own record lists a doubt.", "r²SCAN+rVV10": 0.32, "RPBE": 0.33, "rev-vdW-DF2": 0.32}, {"member": "4.1 per nm², or 1/2 for each (1×1) cell of the unreconstructed face", "note": "Its own record lists a doubt.", "r²SCAN+rVV10": 0.65, "RPBE": 0.67, "rev-vdW-DF2": 0.65}, {"member": "6.2 per nm², or 3/4 for each (1×1) cell of the unreconstructed face", "note": "Its own record lists a doubt.", "r²SCAN+rVV10": 1.15, "RPBE": 1.14, "rev-vdW-DF2": 1.1}, {"member": "8.3 per nm², or 1 for each (1×1) cell of the unreconstructed face", "note": "Its own record lists a doubt.", "r²SCAN+rVV10": 1.66, "RPBE": 1.61, "rev-vdW-DF2": 1.55}, {"member": "12.4 per nm², or 3/2 for each (1×1) cell of the unreconstructed face", "note": "Its own record lists a doubt.", "r²SCAN+rVV10": 1.77, "RPBE": 1.71, "rev-vdW-DF2": 1.67}, {"member": "16.5 per nm², or 2 for each (1×1) cell of the unreconstructed face", "note": "Its own record lists a doubt.", "r²SCAN+rVV10": 2.2, "RPBE": 2.07, "rev-vdW-DF2": 2.04}, {"member": "24.8 per nm², or 3 for each (1×1) cell of the unreconstructed face", "note": "Its own record lists a doubt.", "r²SCAN+rVV10": 2.38, "RPBE": 2.22, "rev-vdW-DF2": 2.08}], "agreement": {"margin": 0.03, "all methods": {"on_each_member's_sign": {"agree": 8, "disagree": 0}, "on_each_pair's_order": {"agree": 28, "disagree": 0}}, "RPBE against r²SCAN+rVV10": {"on_each_member's_sign": {"agree": 8, "disagree": 0}, "on_each_pair's_order": {"agree": 28, "disagree": 0}, "mean_difference": -0.0475, "mean_absolute_difference_as_percent_of_the_mean_size": 4.3, "mean_absolute_difference_in_changes_between_members_as_percent_of_their_mean_size": 7.6}, "rev-vdW-DF2 against r²SCAN+rVV10": {"on_each_member's_sign": {"agree": 8, "disagree": 0}, "on_each_pair's_order": {"agree": 28, "disagree": 0}, "mean_difference": -0.09, "mean_absolute_difference_as_percent_of_the_mean_size": 7.0, "mean_absolute_difference_in_changes_between_members_as_percent_of_their_mean_size": 11.4}}}, {"quantity": "the energy to take off Mo(g), in eV", "methods_and_checks": ["r²SCAN+rVV10. Each value is one local removal from the lowest structure that a search found, with ligands from within 5 Å. What stays behind was only relaxed, so a value is an upper bound, and can jump by several eV between members with the atom that was within reach and how well its hole heals. All the methods share those structures, so their agreement doesn't make such a jump a trend in etching. None has been checked against a measurement. RPBE and rev-vdW-DF2 are single points on the r²SCAN+rVV10 structures and lattice, and of those only rev-vdW-DF2 has dispersion. The cell keeps the untreated lattice, so a modified layer can be strained. Energies have no zero-point, thermal or spin–orbit terms, and none is a barrier."], "members": [{"member": "1.0 per nm², or 1/8 for each (1×1) cell of the unreconstructed face", "note": "Bonds cut: 5 Mo–Mo and 1 Mo–F. Its own record lists a doubt.", "r²SCAN+rVV10": 7.18, "RPBE": 6.5, "rev-vdW-DF2": 7.77}, {"member": "2.1 per nm², or 1/4 for each (1×1) cell of the unreconstructed face", "note": "Bonds cut: 5 Mo–Mo and 1 Mo–F. With the rest in its lowest known form it would be 7.00 eV in r²SCAN+rVV10, by a run with a doubt. Its own record lists a doubt.", "r²SCAN+rVV10": 7.34, "RPBE": 6.65, "rev-vdW-DF2": 7.93}, {"member": "4.1 per nm², or 1/2 for each (1×1) cell of the unreconstructed face", "note": "Bonds cut: 5 Mo–Mo and 1 Mo–F. Its own record lists a doubt.", "r²SCAN+rVV10": 7.37, "RPBE": 6.69, "rev-vdW-DF2": 7.97}, {"member": "6.2 per nm², or 3/4 for each (1×1) cell of the unreconstructed face", "note": "Bonds cut: 5 Mo–Mo and 1 Mo–F. Its own record lists a doubt.", "r²SCAN+rVV10": 7.36, "RPBE": 6.7, "rev-vdW-DF2": 7.98}, {"member": "8.3 per nm², or 1 for each (1×1) cell of the unreconstructed face", "note": "Bonds cut: 5 Mo–Mo and 2 Mo–F. Its own record lists a doubt.", "r²SCAN+rVV10": 8.51, "RPBE": 7.78, "rev-vdW-DF2": 8.99}, {"member": "12.4 per nm², or 3/2 for each (1×1) cell of the unreconstructed face", "note": "Bonds cut: 5 Mo–Mo and 3 Mo–F. Its own record lists a doubt.", "r²SCAN+rVV10": 7.73, "RPBE": 6.86, "rev-vdW-DF2": 8.21}, {"member": "16.5 per nm², or 2 for each (1×1) cell of the unreconstructed face", "note": "Bonds cut: 7 Mo–Mo and 1 Mo–F. Its own record lists a doubt.", "r²SCAN+rVV10": 7.47, "RPBE": 6.82, "rev-vdW-DF2": 8.16}], "agreement": {"margin": 0.03, "all methods": {"on_each_member's_sign": {"agree": 7, "disagree": 0}, "on_each_pair's_order": {"agree": 18, "disagree": 0, "too_close_to_tell": 3}}, "RPBE against r²SCAN+rVV10": {"on_each_member's_sign": {"agree": 7, "disagree": 0}, "on_each_pair's_order": {"agree": 18, "disagree": 0, "too_close_to_tell": 3}, "mean_difference": -0.709, "mean_absolute_difference_as_percent_of_the_mean_size": 9.4, "mean_absolute_difference_in_changes_between_members_as_percent_of_their_mean_size": 16.6}, "rev-vdW-DF2 against r²SCAN+rVV10": {"on_each_member's_sign": {"agree": 7, "disagree": 0}, "on_each_pair's_order": {"agree": 18, "disagree": 0, "too_close_to_tell": 3}, "mean_difference": 0.579, "mean_absolute_difference_as_percent_of_the_mean_size": 7.6, "mean_absolute_difference_in_changes_between_members_as_percent_of_their_mean_size": 18.9}}}, {"quantity": "the energy to take off MoF₄(g), in eV", "methods_and_checks": ["r²SCAN+rVV10. Each value is one local removal from the lowest structure that a search found, with ligands from within 5 Å. What stays behind was only relaxed, so a value is an upper bound, and can jump by several eV between members with the atom that was within reach and how well its hole heals. All the methods share those structures, so their agreement doesn't make such a jump a trend in etching. None has been checked against a measurement. RPBE and rev-vdW-DF2 are single points on the r²SCAN+rVV10 structures and lattice, and of those only rev-vdW-DF2 has dispersion. The cell keeps the untreated lattice, so a modified layer can be strained. Energies have no zero-point, thermal or spin–orbit terms, and none is a barrier."], "members": [{"member": "6.2 per nm², or 3/4 for each (1×1) cell of the unreconstructed face", "note": "Bonds cut: 5 Mo–Mo and 6 Mo–F. It had 2 of its 4 ligands, and took 2 from other atoms. Its own record lists a doubt.", "r²SCAN+rVV10": 9.22, "RPBE": 7.04, "rev-vdW-DF2": 8.62}, {"member": "8.3 per nm², or 1 for each (1×1) cell of the unreconstructed face", "note": "Bonds cut: 5 Mo–Mo and 6 Mo–F. It had 2 of its 4 ligands, and took 2 from other atoms. Its own record lists a doubt.", "r²SCAN+rVV10": 9.01, "RPBE": 6.83, "rev-vdW-DF2": 8.43}, {"member": "12.4 per nm², or 3/2 for each (1×1) cell of the unreconstructed face", "note": "Bonds cut: 5 Mo–Mo and 10 Mo–F. It had 3 of its 4 ligands, but by the net change it left 1 of those behind, and took 2 from other atoms. With the rest in its lowest known form it would be 5.87 eV in r²SCAN+rVV10. Its own record lists a doubt.", "r²SCAN+rVV10": 6.0, "RPBE": 2.9, "rev-vdW-DF2": 5.3}, {"member": "16.5 per nm², or 2 for each (1×1) cell of the unreconstructed face", "note": "Bonds cut: 5 Mo–Mo and 4 Mo–F. It had 4 of its 4 ligands already. With the rest in its lowest known form it would be 3.50 eV in r²SCAN+rVV10, by a run with a doubt. Its own record lists a doubt.", "r²SCAN+rVV10": 4.38, "RPBE": 1.24, "rev-vdW-DF2": 3.81}, {"member": "24.8 per nm², or 3 for each (1×1) cell of the unreconstructed face", "note": "Bonds cut: 2 Mo–F. It had 4 of its 4 ligands already. Its own record lists a doubt.", "r²SCAN+rVV10": 2.46, "RPBE": 1.08, "rev-vdW-DF2": 2.11}], "agreement": {"margin": 0.03, "all methods": {"on_each_member's_sign": {"agree": 5, "disagree": 0}, "on_each_pair's_order": {"agree": 10, "disagree": 0}}, "RPBE against r²SCAN+rVV10": {"on_each_member's_sign": {"agree": 5, "disagree": 0}, "on_each_pair's_order": {"agree": 10, "disagree": 0}, "mean_difference": -2.4, "mean_absolute_difference_as_percent_of_the_mean_size": 38.6, "mean_absolute_difference_in_changes_between_members_as_percent_of_their_mean_size": 24.5}, "rev-vdW-DF2 against r²SCAN+rVV10": {"on_each_member's_sign": {"agree": 5, "disagree": 0}, "on_each_pair's_order": {"agree": 10, "disagree": 0}, "mean_difference": -0.56, "mean_absolute_difference_as_percent_of_the_mean_size": 9.0, "mean_absolute_difference_in_changes_between_members_as_percent_of_their_mean_size": 4.0}}}, {"quantity": "the energy to take off MoF₆(g), in eV", "methods_and_checks": ["r²SCAN+rVV10. Each value is one local removal from the lowest structure that a search found, with ligands from within 5 Å. What stays behind was only relaxed, so a value is an upper bound, and can jump by several eV between members with the atom that was within reach and how well its hole heals. All the methods share those structures, so their agreement doesn't make such a jump a trend in etching. None has been checked against a measurement. RPBE and rev-vdW-DF2 are single points on the r²SCAN+rVV10 structures and lattice, and of those only rev-vdW-DF2 has dispersion. The cell keeps the untreated lattice, so a modified layer can be strained. Energies have no zero-point, thermal or spin–orbit terms, and none is a barrier."], "members": [{"member": "8.3 per nm², or 1 for each (1×1) cell of the unreconstructed face", "note": "Bonds cut: 5 Mo–Mo and 10 Mo–F. It had 2 of its 6 ligands, and took 4 from other atoms. With the rest in its lowest known form it would be 11.43 eV in r²SCAN+rVV10, by a run with a doubt. Its own record lists a doubt.", "r²SCAN+rVV10": 11.69, "RPBE": 8.97, "rev-vdW-DF2": 10.42}, {"member": "12.4 per nm², or 3/2 for each (1×1) cell of the unreconstructed face", "note": "Bonds cut: 5 Mo–Mo and 16 Mo–F. It had 3 of its 6 ligands, but by the net change it left 1 of those behind, and took 4 from other atoms. With the rest in its lowest known form it would be 6.93 eV in r²SCAN+rVV10, by a run with a doubt. Its own record lists a doubt.", "r²SCAN+rVV10": 7.28, "RPBE": 3.46, "rev-vdW-DF2": 5.93}, {"member": "16.5 per nm², or 2 for each (1×1) cell of the unreconstructed face", "note": "Bonds cut: 5 Mo–Mo and 10 Mo–F. It had 4 of its 6 ligands, but by the net change it left 1 of those behind, and took 3 from other atoms. Its own record lists a doubt.", "r²SCAN+rVV10": 4.64, "RPBE": 0.7, "rev-vdW-DF2": 3.42}, {"member": "24.8 per nm², or 3 for each (1×1) cell of the unreconstructed face", "note": "Bonds cut: 3 Mo–F. It had 6 of its 6 ligands, but by the net change it left 1 of those behind, and took 1 from other atoms. Its own record lists a doubt.", "r²SCAN+rVV10": 2.01, "RPBE": 0.17, "rev-vdW-DF2": 1.37}], "agreement": {"margin": 0.03, "all methods": {"on_each_member's_sign": {"agree": 4, "disagree": 0}, "on_each_pair's_order": {"agree": 6, "disagree": 0}}, "RPBE against r²SCAN+rVV10": {"on_each_member's_sign": {"agree": 4, "disagree": 0}, "on_each_pair's_order": {"agree": 6, "disagree": 0}, "mean_difference": -3.08, "mean_absolute_difference_as_percent_of_the_mean_size": 48.1, "mean_absolute_difference_in_changes_between_members_as_percent_of_their_mean_size": 23.4}, "rev-vdW-DF2 against r²SCAN+rVV10": {"on_each_member's_sign": {"agree": 4, "disagree": 0}, "on_each_pair's_order": {"agree": 6, "disagree": 0}, "mean_difference": -1.12, "mean_absolute_difference_as_percent_of_the_mean_size": 17.5, "mean_absolute_difference_in_changes_between_members_as_percent_of_their_mean_size": 6.9}}}]}